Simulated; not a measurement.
{"material": "amorphous SiO₂/largely crystalline HfO₂ with an oxide layer of 75% Bi and 25% La", "family": "dipole layers between amorphous silica and largely crystalline hafnia", "design": {"dopant": "La", "codopant": "Bi", "share": 75}, "added_cations_1e14_per_cm2": {"Bi": 5.44, "La": 1.81}, "method": "Learned potentials made this structure. NEP89 quenched the two films, and PET-MAD relaxed them, and then, with every mass set to 25 u, melted the middle of the stack at 5000 K, held it at 3200 K for 4.5 ps, cooled it to 1400 K in 9 ps and then to 100 K, and relaxed it. r²SCAN at 500 eV (PAW, Γ point, dipole correction) then relaxed it for up to 12 steps, towards 0.12 eV/Å. Atoms tagged 0 stayed where the potentials put them, and those tagged 2 moved as one body. The undoped stacks' and crystalline oxides' values were calculated beforehand in the DFT code, with the same PAW files. A threshold shift is the vacuum step of a blank, which is the same stack with a layer of HfO₂, less this stack's.", "check_against_measurements": "This method missed its check: for six elements, differences between mean shifts were 0.32 V off, where 0.25 was allowed and predicting no change gives 0.44. That supports a large change's direction, and not its size. The other quantities are unchecked. No measured shift was compared for Bi.", "limits": "There is no silicon channel, gate metal or fixed charge, and the layer was put at the interface by hand. The potentials have no explicit long-range electrostatics. PET-MAD's energies favour large dipoles more than r²SCAN's do, so it probably exaggerates differences between layers. The slab's free faces can set its gap. The melt's height is fixed by an assumed volume for each oxide, which the added thickness mostly repeats.", "note": "This is one small glass. Its step scatters from glass to glass by 0.6 to 1.2 V, depending on the layer, so only the mean of many is a prediction. A state's shares are as the DFT code divides it among the atoms, and another division would give other shares.", "zero_of_the_shifts": "The blank only adds HfO₂ to HfO₂, which should shift nothing, yet its vacuum step lies 0.26 ± 0.05 V from that of the stack with no layer, for an unknown cause. So the zero of these shifts is unsure by about that much, and those from the blank were mostly more negative than the measured ones.", "threshold_shift_of_all_cells_V": {"mean": -0.705, "standard_error": 0.06, "cells": 126, "mean_from_the_stack_with_no_layer": -0.448}, "r2SCAN": {"vacuum_step_hafnia_less_silica_eV": -0.406, "slab_gap_eV": 3.357, "highest_filled_state_shares": {"O": 0.93, "Si": 0.0, "Hf": 0.04, "Bi": 0.02, "La": 0.01}, "lowest_empty_state_shares": {"O": 0.44, "Si": 0.01, "Hf": 0.04, "Bi": 0.5, "La": 0.01}, "threshold_shift_V": -1.202, "largest_force_left_eV_per_angstrom": 0.097, "dopants": {"Bi": {"effective_coordination_number": 3.33, "oxygen_bond_angstrom": 2.18, "share_of_its_oxygens_on_Si": 0.41, "share_of_its_oxygens_on_Hf": 0.41}, "La": {"effective_coordination_number": 4.97, "oxygen_bond_angstrom": 2.428, "share_of_its_oxygens_on_Si": 0.08, "share_of_its_oxygens_on_Hf": 0.75}}, "Si_O_Si_bridges": 44, "oxygens_on_one_Si": 8, "O_O_bonds": 0}, "structure_from_the_learned_potentials": {"cell_angstrom": [10.5, 10.5, 30.0], "elements": "O O O Si O Si O Si O O O Si Si O Si O Si O O Si O O O Si Si O O O Si Si O Si O Si O Si O Si O Si O O Si O Si O O O O Si O O O O O O O O O O Si O Si O Si O O O O O Si O Hf Hf O Hf O O O O O O Hf O Hf Hf O Hf O Hf O O O O O Hf Hf Hf O O Hf O Hf O O O O Hf Hf O O O Hf O O O Hf O O Hf O O O Hf O O O O O O Hf O Hf O O O Hf O O Hf O O Hf O O O Bi Bi O O Bi Bi O O La O O O O La Bi O O Bi", "tags": "11101001101000111110100100000011100101010110010010110101001111001000111022211212212212111122111211121212112121212212112221222121211121221212122111111111111111111111", "positions_angstrom": [[2.354, 5.876, 10.109], [0.55, 8.187, 12.67], [4.818, 0.218, 10.118], [3.048, 6.274, 8.704], [5.856, 5.948, 10.194], [3.704, 4.766, 6.239], [3.866, 1.414, 7.75], [5.831, 9.858, 11.081], [3.025, 7.499, 11.97], [5.513, 8.206, 5.625], [6.709, 4.419, 12.273], [8.765, 9.824, 6.557], [5.03, 0.634, 8.566], [2.208, 0.648, 5.801], [1.888, 8.713, 11.946], [3.618, 2.25, 12.184], [5.647, 7.268, 9.279], [5.152, 9.883, 12.565], [8.57, 1.681, 10.054], [8.962, 6.721, 6.748], [3.781, 4.807, 11.914], [8.94, 5.704, 8.028], [10.147, 10.12, 5.713], [2.625, 5.94, 11.704], [7.987, 1.631, 8.544], [7.657, 6.452, 5.778], [0.04, 3.918, 9.185], [5.44, 9.821, 7.675], [5.764, 9.775, 6.068], [8.961, 4.293, 8.825], [3.638, 0.898, 14.6], [3.956, 10.063, 13.7], [0.968, 1.324, 9.453], [3.611, 1.467, 6.149], [2.461, 5.691, 5.636], [6.45, 4.533, 10.69], [8.666, 0.412, 7.747], [10.226, 2.381, 12.776], [1.766, 6.825, 7.883], [0.789, 10.2, 9.408], [6.324, 6.992, 7.822], [7.929, 4.388, 10.058], [3.82, 3.39, 11.053], [6.371, 1.542, 8.617], [6.106, 6.777, 6.216], [9.558, 0.931, 12.36], [8.414, 3.063, 7.895], [5.112, 5.533, 5.813], [1.748, 9.347, 10.431], [1.471, 6.856, 6.274], [6.07, 8.45, 10.301], [9.808, 9.914, 10.104], [4.819, 0.511, 5.473], [1.483, 5.466, 12.741], [8.879, 8.308, 7.153], [9.05, 3.424, 13.201], [3.632, 4.993, 7.86], [3.628, 3.132, 5.827], [2.556, 9.85, 12.905], [0.524, 2.95, 11.509], [8.845, 0.388, 10.992], [6.993, 7.281, 16.268], [1.202, 9.896, 6.219], [1.726, 8.403, 5.74], [7.659, 4.198, 13.564], [1.096, 9.805, 7.824], [4.09, 7.516, 8.903], [7.354, 10.024, 5.74], [7.871, 5.671, 14.24], [2.606, 3.248, 9.975], [1.018, 2.863, 9.979], [10.402, 6.494, 6.007], [4.14, 9.329, 24.093], [9.396, 9.324, 24.105], [5.286, 0.576, 24.527], [3.187, 9.356, 20.357], [1.774, 4.135, 20.862], [0.36, 2.324, 22.709], [9.117, 9.326, 15.771], [5.612, 5.828, 22.708], [5.282, 4.079, 24.522], [4.239, 7.578, 20.733], [4.136, 5.826, 24.093], [8.142, 2.325, 22.522], [8.512, 8.253, 17.271], [1.477, 0.576, 22.991], [4.196, 3.812, 20.198], [0.512, 7.703, 19.206], [9.4, 4.234, 20.004], [8.327, 5.828, 20.468], [0.363, 9.326, 22.71], [8.137, 5.828, 22.522], [1.656, 0.567, 20.847], [4.878, 6.023, 15.228], [7.088, 0.536, 20.882], [1.472, 7.575, 22.987], [6.999, 5.147, 16.124], [2.854, 2.288, 20.383], [1.578, 5.22, 15.749], [2.846, 0.581, 24.466], [0.463, 0.609, 18.938], [0.039, 7.571, 24.52], [3.002, 5.763, 20.341], [5.282, 7.577, 24.524], [8.64, 4.391, 16.803], [1.098, 0.354, 16.884], [8.1, 0.577, 24.484], [5.635, 7.541, 19.277], [4.137, 2.326, 24.095], [3.975, 0.666, 19.793], [2.885, 5.823, 22.504], [9.488, 7.514, 20.509], [1.474, 4.074, 22.988], [2.891, 9.337, 22.506], [1.762, 9.301, 18.928], [5.617, 9.329, 22.714], [8.38, 2.248, 20.312], [6.941, 7.616, 20.905], [2.843, 4.078, 24.462], [9.394, 2.322, 24.105], [0.357, 5.823, 22.705], [1.446, 7.968, 15.449], [8.097, 7.577, 24.479], [6.728, 4.077, 23.004], [0.039, 4.073, 24.523], [9.561, 0.554, 20.529], [2.89, 2.324, 22.504], [9.792, 6.82, 17.788], [2.843, 7.578, 24.456], [1.801, 2.215, 18.686], [8.269, 9.441, 20.403], [7.056, 5.906, 18.844], [9.392, 5.822, 24.104], [5.664, 0.857, 16.737], [8.096, 4.076, 24.478], [8.146, 9.334, 22.523], [5.829, 4.2, 19.147], [0.044, 0.574, 24.526], [1.725, 7.504, 20.867], [6.732, 0.578, 23.008], [7.187, 8.886, 18.685], [5.616, 2.327, 22.715], [6.727, 7.578, 23.005], [1.754, 6.08, 18.697], [6.93, 2.446, 18.945], [4.321, 8.843, 18.522], [7.29, 2.054, 16.814], [2.886, 2.824, 14.044], [4.5, 5.873, 18.813], [4.34, 8.965, 14.859], [0.503, 9.991, 15.094], [0.344, 6.504, 14.195], [7.37, 10.322, 11.343], [9.556, 2.03, 18.517], [0.121, 4.16, 17.949], [6.847, 3.478, 14.767], [0.827, 2.16, 13.953], [6.972, 4.159, 20.893], [5.293, 3.42, 10.347], [3.724, 0.208, 17.285], [2.926, 6.618, 16.512], [5.83, 3.843, 17.141], [9.707, 9.352, 18.658], [5.94, 7.553, 14.366]]}, "structure_after_r2SCAN": {"cell_angstrom": [10.5, 10.5, 30.0], "elements": "O O O Si O Si O Si O O O Si Si O Si O Si O O Si O O O Si Si O O O Si Si O Si O Si O Si O Si O Si O O Si O Si O O O O Si O O O O O O O O O O Si O Si O Si O O O O O Si O Hf Hf O Hf O O O O O O Hf O Hf Hf O Hf O Hf O O O O O Hf Hf Hf O O Hf O Hf O O O O Hf Hf O O O Hf O O O Hf O O Hf O O O Hf O O O O O O Hf O Hf O O O Hf O O Hf O O Hf O O O Bi Bi O O Bi Bi O O La O O O O La Bi O O Bi", "tags": "11101001101000111110100100000011100101010110010010110101001111001000111022211212212212111122111211121212112121212212112221222121211121221212122111111111111111111111", "positions_angstrom": [[2.342, 5.868, 10.091], [0.597, 8.134, 12.563], [4.826, 0.207, 10.11], [3.048, 6.274, 8.704], [5.844, 5.947, 10.179], [3.704, 4.766, 6.239], [3.866, 1.414, 7.75], [5.867, 9.855, 11.052], [3.09, 7.472, 11.922], [5.513, 8.206, 5.625], [6.663, 4.346, 12.207], [8.765, 9.824, 6.557], [5.03, 0.634, 8.566], [2.208, 0.648, 5.801], [1.942, 8.674, 11.879], [3.611, 2.236, 12.097], [5.646, 7.266, 9.274], [5.211, 9.87, 12.535], [8.594, 1.688, 10.042], [8.962, 6.721, 6.748], [3.819, 4.786, 11.842], [8.94, 5.704, 8.028], [10.147, 10.12, 5.713], [2.66, 5.918, 11.674], [7.987, 1.631, 8.544], [7.657, 6.452, 5.778], [0.04, 3.918, 9.185], [5.44, 9.821, 7.675], [5.764, 9.775, 6.068], [8.961, 4.293, 8.825], [3.672, 0.891, 14.502], [3.997, 10.039, 13.641], [0.977, 1.326, 9.407], [3.611, 1.467, 6.149], [2.461, 5.691, 5.636], [6.427, 4.513, 10.635], [8.666, 0.412, 7.747], [10.254, 2.397, 12.739], [1.766, 6.825, 7.883], [0.814, 10.204, 9.401], [6.324, 6.992, 7.822], [7.92, 4.396, 10.037], [3.824, 3.376, 10.976], [6.371, 1.542, 8.617], [6.106, 6.777, 6.216], [9.575, 0.942, 12.349], [8.414, 3.063, 7.895], [5.112, 5.533, 5.813], [1.799, 9.341, 10.379], [1.471, 6.856, 6.274], [6.103, 8.453, 10.268], [9.841, 9.918, 10.105], [4.819, 0.511, 5.473], [1.535, 5.428, 12.703], [8.879, 8.308, 7.153], [9.085, 3.472, 13.07], [3.632, 4.993, 7.86], [3.628, 3.132, 5.827], [2.609, 9.822, 12.827], [0.6, 2.914, 11.485], [8.876, 0.398, 10.978], [7.0, 7.222, 16.152], [1.202, 9.896, 6.219], [1.726, 8.403, 5.74], [7.664, 4.171, 13.455], [1.096, 9.805, 7.824], [4.09, 7.516, 8.903], [7.354, 10.024, 5.74], [7.831, 5.654, 14.117], [2.615, 3.254, 9.894], [1.035, 2.858, 9.943], [10.402, 6.494, 6.007], [4.264, 9.221, 23.819], [9.521, 9.216, 23.831], [5.411, 0.468, 24.253], [3.305, 9.234, 20.095], [1.887, 4.024, 20.576], [0.485, 2.216, 22.434], [9.181, 9.206, 15.474], [5.737, 5.72, 22.434], [5.407, 3.971, 24.248], [4.372, 7.471, 20.475], [4.26, 5.718, 23.818], [8.267, 2.217, 22.248], [8.616, 8.204, 17.032], [1.602, 0.468, 22.716], [4.307, 3.701, 19.962], [0.62, 7.614, 18.931], [9.523, 4.156, 19.744], [8.43, 5.733, 20.199], [0.488, 9.218, 22.436], [8.262, 5.72, 22.247], [1.774, 0.472, 20.569], [4.896, 5.95, 15.079], [7.208, 0.436, 20.602], [1.597, 7.467, 22.712], [7.072, 5.077, 16.044], [2.975, 2.175, 20.122], [1.646, 5.161, 15.58], [2.971, 0.473, 24.191], [0.59, 0.513, 18.678], [0.164, 7.463, 24.246], [3.106, 5.648, 20.082], [5.407, 7.469, 24.249], [8.74, 4.281, 16.574], [1.187, 0.244, 16.642], [8.225, 0.469, 24.209], [5.743, 7.428, 19.004], [4.262, 2.218, 23.821], [4.107, 0.553, 19.545], [3.01, 5.715, 22.229], [9.607, 7.401, 20.225], [1.598, 3.966, 22.714], [3.016, 9.229, 22.231], [1.878, 9.201, 18.66], [5.742, 9.221, 22.439], [8.516, 2.148, 20.045], [7.06, 7.478, 20.628], [2.967, 3.97, 24.187], [9.519, 2.214, 23.83], [0.482, 5.715, 22.43], [1.518, 7.912, 15.254], [8.222, 7.469, 24.204], [6.852, 3.969, 22.73], [0.164, 3.965, 24.248], [9.686, 0.45, 20.269], [3.014, 2.216, 22.23], [9.896, 6.758, 17.48], [2.968, 7.47, 24.181], [1.964, 2.102, 18.396], [8.379, 9.354, 20.145], [7.156, 5.761, 18.538], [9.516, 5.714, 23.83], [5.831, 0.687, 16.455], [8.221, 3.968, 24.204], [8.271, 9.226, 22.248], [5.934, 4.065, 18.922], [0.168, 0.466, 24.251], [1.846, 7.413, 20.584], [6.856, 0.47, 22.733], [7.293, 8.787, 18.46], [5.741, 2.219, 22.44], [6.852, 7.47, 22.731], [1.847, 5.975, 18.443], [7.07, 2.34, 18.677], [4.422, 8.718, 18.256], [7.415, 1.939, 16.545], [2.903, 2.829, 13.967], [4.596, 5.754, 18.552], [4.362, 8.932, 14.786], [0.566, 9.931, 14.856], [0.358, 6.449, 14.131], [7.402, 10.321, 11.299], [9.699, 1.944, 18.27], [0.246, 4.059, 17.695], [6.907, 3.397, 14.643], [0.82, 2.196, 13.947], [7.096, 4.052, 20.625], [5.281, 3.412, 10.242], [3.857, 0.128, 17.067], [3.009, 6.572, 16.34], [5.896, 3.707, 16.931], [9.815, 9.267, 18.391], [5.976, 7.488, 14.257]]}, "run_times": ["melt and quench of 2 cells with the learned potential PET-MAD, 64 runs (164 atoms): 2,636 to 8,797 s each on 4 vCPUs (AMD EPYC, Intel Xeon).", "r²SCAN relaxation, 127 runs (164 atoms): 116 to 1,249 s each on 16 vCPUs (AMD EPYC, Intel Xeon).", "HSE06 single point, 4 runs (164 atoms): 659 to 1,110 s each on 16 vCPUs (Intel Xeon)."]}